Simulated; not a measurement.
{"series": "XPS lines: the O vacancy in a stack of amorphous ZrO₂ on amorphous Al₂O₃, by its depth at interface 2, amorphous ZrO₂ over amorphous Al₂O₃", "what_changes": "its depth. The atom with the hole differs too, as each member says", "about": "These values are gathered from the members' own records, and the series may have further members that aren't given here. A pair of members is compared in the methods that have both. The methods disagree on it if two put it in opposite orders, each by more than any stated margin, and it's otherwise too close to tell if one is within that margin. Signs are counted likewise. A percentage is null where the mean size is within the margin. Agreement between methods doesn't show that they're right.", "quantities": [{"quantity": "the change that the defect makes in an atom's Al 2p binding energy, in eV, with the defect in charge 0", "methods_and_checks": ["XPS binding energies by ΔSCF in VASP 6.6.1, with plane waves to 420 eV and PAW potentials, in the screened hybrid HSE06, the meta-GGA r²SCAN and the GGA PBEsol, each self-consistent. A binding energy is the total energy with one core electron taken from one atom, less the ground state's, with the atoms held. The valence electrons relax about the hole. The hole is spherical and has no spin, and the other core electrons are frozen, so there are no multiplets, spin–orbit splittings, satellites or widths. The structures were relaxed beforehand in our DFT code's HSE06. The runs have the one k-point (¼, ¼, ¼). The electron leaves the cell, and the hole's periodic images are removed by this study's own solution of Komsa and Pasquarello's model, with the layers' calculated optical permittivities. That leaves a lone hole at its nearest interface, with the thick layer on each side going on for ever, and with any layer of under 8.5 Å between them as it is. No layer has free carriers. The defect has the lowest form that a search found near its site, from starts that were built by rule or proposed by learned potentials. It's named as it was built, and its bonds show what it became. Only a few of the added and near atoms have a hole. Most near ones were picked for a bond to an added atom or for the largest change of their potential in our DFT code, so they aren't typical. Each charge has the spin that a search for lower electronic states found in our DFT code, and keeps it with the hole. Of the charges that stayed at the defect, those given are up to three that HSE06 has lowest as the Fermi level crosses the gap of amorphous ZrO₂, with the one at its top, and the neutral one of a bare O vacancy. None under −4 was tried, and those over +4 only for some impurities and added protons. The defect's own images are removed by that model too, with static permittivities, and its cell is lined up with the clean stack at the far atoms. Each binding energy is calculated as a difference from the same line in a gas, and put on an absolute scale by the measured Al 2p at 79.33 eV in Al(C₅H₇O₂)₃ (as given in Schaaf, Lawrence Berkeley Laboratory preprint LBL-4176, 1975, on an old scale that is probably about 0.2 eV low). A shift uses no measured value. The valence edge of amorphous ZrO₂ is its bulk's, at the layer's middle in the clean stack, in each functional's own bands, and a crystal's includes spin–orbit coupling. Its distance from this cell's last filled level is our DFT code's, with r²SCAN's for PBEsol. A measurement from the Fermi level is higher by that level's height over the edge. Against measurements, this study's HSE06 values (r²SCAN's at metals) were off on average by 0.32 eV (28.4%) in 55 shifts of atoms at interfaces or defects (with the right sign in 50 of the 51 of 0.3 eV or more), 0.33 eV (12.1%) in 16 shifts between layers (with the right sign in 16 of the 16 of 0.3 eV or more) and 0.42 eV (42% of a typical shift of 1 eV) in 38 lines counted from another element's or from a metal's Fermi level. Our marks are 25% with nine right signs in ten for each of the first two groups, and 0.5 eV for the third. By those, the first misses. Without GeO₂'s values, whose miss led us to change Ge's PAW file, the first group was 0.29 eV (26.6%) off, and the first misses. 49 more measured values have no calculated one. A measured peak's assignment to a bonding is itself often inferred, and some were measured on another shell, as Ga's and Ge's 3d. As a test of the frozen core, HSE06's shifts between gas molecules were set against all-electron ΔSCF in PySCF: Al 2p was, on average over 2 shifts, 0.15 eV (12%) off. Each value is one atom's, in one small model, and atoms of one bonding differ by a few tenths of an eV in a glass. The core is frozen but for the hole."], "members": [{"member": "a vacancy of O (built at O185), 5.2 Å into the amorphous Al₂O₃ from interface 2: Al164, 1.5 Å from the defect's centre, with bonds to three O and one Al", "HSE06": -1.14, "r²SCAN": -1.17, "PBEsol": -0.99}, {"member": "a vacancy of O (built at O98), 4.2 Å into the amorphous Al₂O₃ from interface 2: Al171, 1.9 Å from the defect's centre, with bonds to four O and one Al", "HSE06": -0.17, "PBEsol": -0.16}, {"member": "a vacancy of O (built at O235), 3.1 Å into the amorphous Al₂O₃ from interface 2: Al147, 1.4 Å from the defect's centre, with bonds to three O and one Al", "note": "With the defect in charge 0, 4 bonds beyond the defect's own atoms have formed or broken, so the changes include a rearrangement of the stack."}, {"member": "a vacancy of O (built at O203), 2.0 Å into the amorphous Al₂O₃ from interface 2: Al141, 1.8 Å from the defect's centre, with bonds to four O", "HSE06": -0.74, "r²SCAN": -0.78, "PBEsol": -0.68}, {"member": "a vacancy of O (built at O177), 1.1 Å into the amorphous Al₂O₃ from interface 2: Al142, 1.7 Å from the defect's centre, with bonds to four O", "PBEsol": -0.83}, {"member": "a vacancy of O (built at O202), 0.5 Å into the amorphous Al₂O₃ from interface 2: Al170, 1.6 Å from the defect's centre, with bonds to three O and one Zr", "HSE06": -1.22, "r²SCAN": -1.24, "PBEsol": -1.08}, {"member": "a vacancy of O (built at O230), 0.3 Å into the amorphous Al₂O₃ from interface 2: Al143, 1.6 Å from the defect's centre, with bonds to four O", "HSE06": -0.67, "r²SCAN": -0.71, "PBEsol": -0.61}, {"member": "a vacancy of O (built at O214), 0.6 Å into the amorphous ZrO₂ from interface 2: Al144, 1.8 Å from the defect's centre, with bonds to four O", "r²SCAN": -0.76}, {"member": "a vacancy of O (built at O198), 1.7 Å into the amorphous ZrO₂ from interface 2: Al144, 1.6 Å from the defect's centre, with bonds to three O and one Zr", "HSE06": -1.19, "r²SCAN": -1.24, "PBEsol": -1.07}]}, {"quantity": "the change that the defect makes in an atom's Al 2p binding energy, in eV, with the defect in charge +2", "methods_and_checks": ["XPS binding energies by ΔSCF in VASP 6.6.1, with plane waves to 420 eV and PAW potentials, in the screened hybrid HSE06, the meta-GGA r²SCAN and the GGA PBEsol, each self-consistent. A binding energy is the total energy with one core electron taken from one atom, less the ground state's, with the atoms held. The valence electrons relax about the hole. The hole is spherical and has no spin, and the other core electrons are frozen, so there are no multiplets, spin–orbit splittings, satellites or widths. The structures were relaxed beforehand in our DFT code's HSE06. The runs have the one k-point (¼, ¼, ¼). The electron leaves the cell, and the hole's periodic images are removed by this study's own solution of Komsa and Pasquarello's model, with the layers' calculated optical permittivities. That leaves a lone hole at its nearest interface, with the thick layer on each side going on for ever, and with any layer of under 8.5 Å between them as it is. No layer has free carriers. The defect has the lowest form that a search found near its site, from starts that were built by rule or proposed by learned potentials. It's named as it was built, and its bonds show what it became. Only a few of the added and near atoms have a hole. Most near ones were picked for a bond to an added atom or for the largest change of their potential in our DFT code, so they aren't typical. Each charge has the spin that a search for lower electronic states found in our DFT code, and keeps it with the hole. Of the charges that stayed at the defect, those given are up to three that HSE06 has lowest as the Fermi level crosses the gap of amorphous ZrO₂, with the one at its top, and the neutral one of a bare O vacancy. None under −4 was tried, and those over +4 only for some impurities and added protons. The defect's own images are removed by that model too, with static permittivities, and its cell is lined up with the clean stack at the far atoms. Each binding energy is calculated as a difference from the same line in a gas, and put on an absolute scale by the measured Al 2p at 79.33 eV in Al(C₅H₇O₂)₃ (as given in Schaaf, Lawrence Berkeley Laboratory preprint LBL-4176, 1975, on an old scale that is probably about 0.2 eV low). A shift uses no measured value. The valence edge of amorphous ZrO₂ is its bulk's, at the layer's middle in the clean stack, in each functional's own bands, and a crystal's includes spin–orbit coupling. Its distance from this cell's last filled level is our DFT code's, with r²SCAN's for PBEsol. A measurement from the Fermi level is higher by that level's height over the edge. Against measurements, this study's HSE06 values (r²SCAN's at metals) were off on average by 0.32 eV (28.4%) in 55 shifts of atoms at interfaces or defects (with the right sign in 50 of the 51 of 0.3 eV or more), 0.33 eV (12.1%) in 16 shifts between layers (with the right sign in 16 of the 16 of 0.3 eV or more) and 0.42 eV (42% of a typical shift of 1 eV) in 38 lines counted from another element's or from a metal's Fermi level. Our marks are 25% with nine right signs in ten for each of the first two groups, and 0.5 eV for the third. By those, the first misses. Without GeO₂'s values, whose miss led us to change Ge's PAW file, the first group was 0.29 eV (26.6%) off, and the first misses. 49 more measured values have no calculated one. A measured peak's assignment to a bonding is itself often inferred, and some were measured on another shell, as Ga's and Ge's 3d. As a test of the frozen core, HSE06's shifts between gas molecules were set against all-electron ΔSCF in PySCF: Al 2p was, on average over 2 shifts, 0.15 eV (12%) off. Each value is one atom's, in one small model, and atoms of one bonding differ by a few tenths of an eV in a glass. The core is frozen but for the hole."], "members": [{"member": "a vacancy of O (built at O185), 5.2 Å into the amorphous Al₂O₃ from interface 2: Al164, 2.7 Å from the defect's centre, with bonds to four O", "note": "With the defect in charge +2, 8 bonds beyond the defect's own atoms have formed or broken, so the changes include a rearrangement of the stack; in a cell of twice the area, where it may have relaxed to another form, the potential at these atoms differs by up to 0.88 eV in our DFT code's HSE06. Going by the potential at this atom in our DFT code's HSE06, a cell of twice the area would add -0.19 eV to its line.", "HSE06": 1.38, "r²SCAN": 1.36, "PBEsol": 1.27}, {"member": "a vacancy of O (built at O98), 4.2 Å into the amorphous Al₂O₃ from interface 2: Al171, 2.7 Å from the defect's centre, with bonds to four O", "note": "With the defect in charge +2, 15 bonds beyond the defect's own atoms have formed or broken, so the changes include a rearrangement of the stack."}, {"member": "a vacancy of O (built at O235), 3.1 Å into the amorphous Al₂O₃ from interface 2: Al147, 1.7 Å from the defect's centre, with bonds to five O", "note": "With the defect in charge +2, the defect has rebonded, and left the site at which it was built; O174 lies 1.6 Å from its own site in the clean stack; 4 bonds beyond the defect's own atoms have formed or broken, so the changes include a rearrangement of the stack.", "r²SCAN": 1.1, "PBEsol": 1.04}, {"member": "a vacancy of O (built at O203), 2.0 Å into the amorphous Al₂O₃ from interface 2: Al141, 2.2 Å from the defect's centre, with bonds to four O", "note": "With the defect in charge +2, 14 bonds beyond the defect's own atoms have formed or broken, so the changes include a rearrangement of the stack."}, {"member": "a vacancy of O (built at O177), 1.1 Å into the amorphous Al₂O₃ from interface 2: Al142, 2.2 Å from the defect's centre, with bonds to four O"}, {"member": "a vacancy of O (built at O202), 0.5 Å into the amorphous Al₂O₃ from interface 2: Al170, 2.0 Å from the defect's centre, with bonds to four O", "note": "With the defect in charge +2, 7 bonds beyond the defect's own atoms have formed or broken, so the changes include a rearrangement of the stack.", "PBEsol": 0.36}, {"member": "a vacancy of O (built at O230), 0.3 Å into the amorphous Al₂O₃ from interface 2: Al143, 1.7 Å from the defect's centre, with bonds to five O", "note": "With the defect in charge +2, the defect has rebonded, and left the site at which it was built; O97 lies 1.8 Å from its own site in the clean stack; O42 has moved onto the site of O230; 7 bonds beyond the defect's own atoms have formed or broken, so the changes include a rearrangement of the stack."}, {"member": "a vacancy of O (built at O214), 0.6 Å into the amorphous ZrO₂ from interface 2: Al144, 2.1 Å from the defect's centre, with bonds to four O", "note": "With the defect in charge +2, 6 bonds beyond the defect's own atoms have formed or broken, so the changes include a rearrangement of the stack."}, {"member": "a vacancy of O (built at O198), 1.7 Å into the amorphous ZrO₂ from interface 2: Al144, 1.6 Å from the defect's centre, with bonds to five O", "note": "With the defect in charge +2, 19 bonds beyond the defect's own atoms have formed or broken, so the changes include a rearrangement of the stack."}]}, {"quantity": "the change that the defect makes in an atom's O 1s binding energy, in eV, with the defect in charge 0", "methods_and_checks": ["XPS binding energies by ΔSCF in VASP 6.6.1, with plane waves to 420 eV and PAW potentials, in the screened hybrid HSE06, the meta-GGA r²SCAN and the GGA PBEsol, each self-consistent. A binding energy is the total energy with one core electron taken from one atom, less the ground state's, with the atoms held. The valence electrons relax about the hole. The hole is spherical and has no spin, and the other core electrons are frozen, so there are no multiplets, spin–orbit splittings, satellites or widths. The structures were relaxed beforehand in our DFT code's HSE06. The runs have the one k-point (¼, ¼, ¼). The electron leaves the cell, and the hole's periodic images are removed by this study's own solution of Komsa and Pasquarello's model, with the layers' calculated optical permittivities. That leaves a lone hole at its nearest interface, with the thick layer on each side going on for ever, and with any layer of under 8.5 Å between them as it is. No layer has free carriers. The defect has the lowest form that a search found near its site, from starts that were built by rule or proposed by learned potentials. It's named as it was built, and its bonds show what it became. Only a few of the added and near atoms have a hole. Most near ones were picked for a bond to an added atom or for the largest change of their potential in our DFT code, so they aren't typical. Each charge has the spin that a search for lower electronic states found in our DFT code, and keeps it with the hole. Of the charges that stayed at the defect, those given are up to three that HSE06 has lowest as the Fermi level crosses the gap of amorphous ZrO₂, with the one at its top, and the neutral one of a bare O vacancy. None under −4 was tried, and those over +4 only for some impurities and added protons. The defect's own images are removed by that model too, with static permittivities, and its cell is lined up with the clean stack at the far atoms. Each binding energy is calculated as a difference from the same line in a gas, and put on an absolute scale by the measured O 1s at 539.9 eV in H₂O (as given in Huang, J. Chem. Theory Comput., 20, 7990, 2024). A shift uses no measured value. The valence edge of amorphous ZrO₂ is its bulk's, at the layer's middle in the clean stack, in each functional's own bands, and a crystal's includes spin–orbit coupling. Its distance from this cell's last filled level is our DFT code's, with r²SCAN's for PBEsol. A measurement from the Fermi level is higher by that level's height over the edge. Against measurements, this study's HSE06 values (r²SCAN's at metals) were off on average by 0.32 eV (28.4%) in 55 shifts of atoms at interfaces or defects (with the right sign in 50 of the 51 of 0.3 eV or more), 0.33 eV (12.1%) in 16 shifts between layers (with the right sign in 16 of the 16 of 0.3 eV or more) and 0.42 eV (42% of a typical shift of 1 eV) in 38 lines counted from another element's or from a metal's Fermi level. Our marks are 25% with nine right signs in ten for each of the first two groups, and 0.5 eV for the third. By those, the first misses. Without GeO₂'s values, whose miss led us to change Ge's PAW file, the first group was 0.29 eV (26.6%) off, and the first misses. 49 more measured values have no calculated one. A measured peak's assignment to a bonding is itself often inferred, and some were measured on another shell, as Ga's and Ge's 3d. Of the shifts in the first two groups, O's 12 were 0.50 eV (32.1%) off. As a test of the frozen core, HSE06's shifts between gas molecules were set against all-electron ΔSCF in PySCF: O 1s was, on average over 15 shifts, 0.02 eV (1%) off. Each value is one atom's, in one small model, and atoms of one bonding differ by a few tenths of an eV in a glass. The core is frozen but for the hole."], "members": [{"member": "a vacancy of O (built at O185), 5.2 Å into the amorphous Al₂O₃ from interface 2: O119, 3.3 Å from the defect's centre, with bonds to two Al", "HSE06": -0.05, "r²SCAN": -0.05, "PBEsol": -0.06}, {"member": "a vacancy of O (built at O185), 5.2 Å into the amorphous Al₂O₃ from interface 2: O217, 4.7 Å from the defect's centre, with bonds to three Al", "r²SCAN": -0.1, "PBEsol": -0.1}, {"member": "a vacancy of O (built at O185), 5.2 Å into the amorphous Al₂O₃ from interface 2: O218, 2.4 Å from the defect's centre, with bonds to three Al", "PBEsol": 0.2}, {"member": "a vacancy of O (built at O98), 4.2 Å into the amorphous Al₂O₃ from interface 2: O231, 2.7 Å from the defect's centre, with bonds to three Al", "HSE06": -0.4}, {"member": "a vacancy of O (built at O98), 4.2 Å into the amorphous Al₂O₃ from interface 2: O60, 2.8 Å from the defect's centre, with bonds to three Al", "HSE06": 0.04, "r²SCAN": 0.03, "PBEsol": 0.03}, {"member": "a vacancy of O (built at O98), 4.2 Å into the amorphous Al₂O₃ from interface 2: O65, 2.3 Å from the defect's centre, with bonds to three Al", "HSE06": 0.0, "r²SCAN": 0.0, "PBEsol": 0.02}, {"member": "a vacancy of O (built at O235), 3.1 Å into the amorphous Al₂O₃ from interface 2: O112, 2.4 Å from the defect's centre, with bonds to three Al", "note": "With the defect in charge 0, 4 bonds beyond the defect's own atoms have formed or broken, so the changes include a rearrangement of the stack.", "HSE06": 0.03, "r²SCAN": 0.02, "PBEsol": 0.03}, {"member": "a vacancy of O (built at O235), 3.1 Å into the amorphous Al₂O₃ from interface 2: O174, 2.4 Å from the defect's centre, with bonds to three Al", "note": "With the defect in charge 0, 4 bonds beyond the defect's own atoms have formed or broken, so the changes include a rearrangement of the stack.", "HSE06": -0.1, "PBEsol": -0.09}, {"member": "a vacancy of O (built at O235), 3.1 Å into the amorphous Al₂O₃ from interface 2: O98, 4.5 Å from the defect's centre, with bonds to four Al", "note": "With the defect in charge 0, 4 bonds beyond the defect's own atoms have formed or broken, so the changes include a rearrangement of the stack.", "r²SCAN": 0.9}, {"member": "a vacancy of O (built at O203), 2.0 Å into the amorphous Al₂O₃ from interface 2: O230, 2.3 Å from the defect's centre, with bonds to two Zr and one Al", "HSE06": 0.2, "r²SCAN": 0.19, "PBEsol": 0.16}, {"member": "a vacancy of O (built at O203), 2.0 Å into the amorphous Al₂O₃ from interface 2: O235, 2.4 Å from the defect's centre, with bonds to three Al", "HSE06": 0.27, "r²SCAN": 0.27}, {"member": "a vacancy of O (built at O177), 1.1 Å into the amorphous Al₂O₃ from interface 2: O109, 2.3 Å from the defect's centre, with bonds to two Zr and one Al", "r²SCAN": 0.14, "PBEsol": 0.14}, {"member": "a vacancy of O (built at O202), 0.5 Å into the amorphous Al₂O₃ from interface 2: O214, 2.2 Å from the defect's centre, with bonds to three Zr and one Al", "HSE06": 0.17, "r²SCAN": 0.2, "PBEsol": 0.18}, {"member": "a vacancy of O (built at O202), 0.5 Å into the amorphous Al₂O₃ from interface 2: O235, 4.3 Å from the defect's centre, with bonds to three Al", "HSE06": 0.0, "r²SCAN": -0.01, "PBEsol": -0.01}, {"member": "a vacancy of O (built at O230), 0.3 Å into the amorphous Al₂O₃ from interface 2: O68, 2.4 Å from the defect's centre, with bonds to three Al"}, {"member": "a vacancy of O (built at O230), 0.3 Å into the amorphous Al₂O₃ from interface 2: O97, 4.9 Å from the defect's centre, with bonds to three Zr", "HSE06": 0.04, "r²SCAN": 0.03, "PBEsol": 0.02}, {"member": "a vacancy of O (built at O214), 0.6 Å into the amorphous ZrO₂ from interface 2: O202, 2.5 Å from the defect's centre, with bonds to two Al and one Zr", "HSE06": -0.03, "r²SCAN": -0.01, "PBEsol": 0.02}, {"member": "a vacancy of O (built at O214), 0.6 Å into the amorphous ZrO₂ from interface 2: O68, 4.5 Å from the defect's centre, with bonds to three Al", "HSE06": -0.03, "r²SCAN": -0.02, "PBEsol": -0.02}, {"member": "a vacancy of O (built at O198), 1.7 Å into the amorphous ZrO₂ from interface 2: O111, 6.2 Å from the defect's centre, with bonds to two Zr", "HSE06": 0.0, "r²SCAN": 0.0, "PBEsol": -0.01}, {"member": "a vacancy of O (built at O198), 1.7 Å into the amorphous ZrO₂ from interface 2: O214, 2.4 Å from the defect's centre, with bonds to three Zr and one Al", "HSE06": -0.1, "r²SCAN": -0.08, "PBEsol": -0.09}, {"member": "a vacancy of O (built at O222), 3.1 Å into the amorphous ZrO₂ from interface 2: O198, 2.9 Å from the defect's centre, with bonds to two Zr and one Al", "note": "With the defect in charge 0, 4 bonds beyond the defect's own atoms have formed or broken, so the changes include a rearrangement of the stack."}, {"member": "a vacancy of O (built at O97), 4.1 Å into the amorphous ZrO₂ from interface 2: O42, 1.7 Å from the defect's centre, with bonds to three Zr", "note": "With the defect in charge 0, 6 bonds beyond the defect's own atoms have formed or broken, so the changes include a rearrangement of the stack.", "HSE06": -0.01, "r²SCAN": 0.03, "PBEsol": -0.01}, {"member": "a vacancy of O (built at O97), 4.1 Å into the amorphous ZrO₂ from interface 2: O53, 4.4 Å from the defect's centre, with bonds to three Zr", "note": "With the defect in charge 0, 6 bonds beyond the defect's own atoms have formed or broken, so the changes include a rearrangement of the stack.", "PBEsol": 0.1}, {"member": "a vacancy of O (built at O58), 5.7 Å into the amorphous ZrO₂ from interface 2: O222, 2.9 Å from the defect's centre, with bonds to two Zr", "note": "With the defect in charge 0, 6 bonds beyond the defect's own atoms have formed or broken, so the changes include a rearrangement of the stack.", "HSE06": 0.1, "r²SCAN": 0.1, "PBEsol": 0.1}, {"member": "a vacancy of O (built at O58), 5.7 Å into the amorphous ZrO₂ from interface 2: O89, 2.3 Å from the defect's centre, with bonds to four Zr", "note": "With the defect in charge 0, 6 bonds beyond the defect's own atoms have formed or broken, so the changes include a rearrangement of the stack.", "HSE06": 0.02, "r²SCAN": 0.02, "PBEsol": 0.02}, {"member": "a vacancy of O (built at O58), 5.7 Å into the amorphous ZrO₂ from interface 2: O99, 3.2 Å from the defect's centre, with bonds to three Zr", "note": "With the defect in charge 0, 6 bonds beyond the defect's own atoms have formed or broken, so the changes include a rearrangement of the stack.", "HSE06": 0.06, "r²SCAN": 0.05, "PBEsol": 0.05}]}, {"quantity": "the change that the defect makes in an atom's O 1s binding energy, in eV, with the defect in charge +2", "methods_and_checks": ["XPS binding energies by ΔSCF in VASP 6.6.1, with plane waves to 420 eV and PAW potentials, in the screened hybrid HSE06, the meta-GGA r²SCAN and the GGA PBEsol, each self-consistent. A binding energy is the total energy with one core electron taken from one atom, less the ground state's, with the atoms held. The valence electrons relax about the hole. The hole is spherical and has no spin, and the other core electrons are frozen, so there are no multiplets, spin–orbit splittings, satellites or widths. The structures were relaxed beforehand in our DFT code's HSE06. The runs have the one k-point (¼, ¼, ¼). The electron leaves the cell, and the hole's periodic images are removed by this study's own solution of Komsa and Pasquarello's model, with the layers' calculated optical permittivities. That leaves a lone hole at its nearest interface, with the thick layer on each side going on for ever, and with any layer of under 8.5 Å between them as it is. No layer has free carriers. The defect has the lowest form that a search found near its site, from starts that were built by rule or proposed by learned potentials. It's named as it was built, and its bonds show what it became. Only a few of the added and near atoms have a hole. Most near ones were picked for a bond to an added atom or for the largest change of their potential in our DFT code, so they aren't typical. Each charge has the spin that a search for lower electronic states found in our DFT code, and keeps it with the hole. Of the charges that stayed at the defect, those given are up to three that HSE06 has lowest as the Fermi level crosses the gap of amorphous ZrO₂, with the one at its top, and the neutral one of a bare O vacancy. None under −4 was tried, and those over +4 only for some impurities and added protons. The defect's own images are removed by that model too, with static permittivities, and its cell is lined up with the clean stack at the far atoms. Each binding energy is calculated as a difference from the same line in a gas, and put on an absolute scale by the measured O 1s at 539.9 eV in H₂O (as given in Huang, J. Chem. Theory Comput., 20, 7990, 2024). A shift uses no measured value. The valence edge of amorphous ZrO₂ is its bulk's, at the layer's middle in the clean stack, in each functional's own bands, and a crystal's includes spin–orbit coupling. Its distance from this cell's last filled level is our DFT code's, with r²SCAN's for PBEsol. A measurement from the Fermi level is higher by that level's height over the edge. Against measurements, this study's HSE06 values (r²SCAN's at metals) were off on average by 0.32 eV (28.4%) in 55 shifts of atoms at interfaces or defects (with the right sign in 50 of the 51 of 0.3 eV or more), 0.33 eV (12.1%) in 16 shifts between layers (with the right sign in 16 of the 16 of 0.3 eV or more) and 0.42 eV (42% of a typical shift of 1 eV) in 38 lines counted from another element's or from a metal's Fermi level. Our marks are 25% with nine right signs in ten for each of the first two groups, and 0.5 eV for the third. By those, the first misses. Without GeO₂'s values, whose miss led us to change Ge's PAW file, the first group was 0.29 eV (26.6%) off, and the first misses. 49 more measured values have no calculated one. A measured peak's assignment to a bonding is itself often inferred, and some were measured on another shell, as Ga's and Ge's 3d. Of the shifts in the first two groups, O's 12 were 0.50 eV (32.1%) off. As a test of the frozen core, HSE06's shifts between gas molecules were set against all-electron ΔSCF in PySCF: O 1s was, on average over 15 shifts, 0.02 eV (1%) off. Each value is one atom's, in one small model, and atoms of one bonding differ by a few tenths of an eV in a glass. The core is frozen but for the hole."], "members": [{"member": "a vacancy of O (built at O185), 5.2 Å into the amorphous Al₂O₃ from interface 2: O119, 3.4 Å from the defect's centre, with bonds to three Al", "note": "With the defect in charge +2, 8 bonds beyond the defect's own atoms have formed or broken, so the changes include a rearrangement of the stack; in a cell of twice the area, where it may have relaxed to another form, the potential at these atoms differs by up to 0.88 eV in our DFT code's HSE06. Going by the potential at this atom in our DFT code's HSE06, a cell of twice the area would add -0.88 eV to its line.", "HSE06": 1.76, "r²SCAN": 1.74, "PBEsol": 1.64}, {"member": "a vacancy of O (built at O185), 5.2 Å into the amorphous Al₂O₃ from interface 2: O217, 4.5 Å from the defect's centre, with bonds to four Al", "note": "With the defect in charge +2, 8 bonds beyond the defect's own atoms have formed or broken, so the changes include a rearrangement of the stack; in a cell of twice the area, where it may have relaxed to another form, the potential at these atoms differs by up to 0.88 eV in our DFT code's HSE06. Going by the potential at this atom in our DFT code's HSE06, a cell of twice the area would add -0.12 eV to its line.", "HSE06": 1.95, "r²SCAN": 1.92, "PBEsol": 1.83}, {"member": "a vacancy of O (built at O185), 5.2 Å into the amorphous Al₂O₃ from interface 2: O218, 2.6 Å from the defect's centre, with bonds to three Al", "note": "With the defect in charge +2, 8 bonds beyond the defect's own atoms have formed or broken, so the changes include a rearrangement of the stack; in a cell of twice the area, where it may have relaxed to another form, the potential at these atoms differs by up to 0.88 eV in our DFT code's HSE06.", "HSE06": 0.57, "PBEsol": 0.53}, {"member": "a vacancy of O (built at O98), 4.2 Å into the amorphous Al₂O₃ from interface 2: O231, 1.8 Å from the defect's centre, with bonds to three Al", "note": "With the defect in charge +2, 15 bonds beyond the defect's own atoms have formed or broken, so the changes include a rearrangement of the stack.", "HSE06": 0.4}, {"member": "a vacancy of O (built at O98), 4.2 Å into the amorphous Al₂O₃ from interface 2: O60, 2.8 Å from the defect's centre, with bonds to three Al", "note": "With the defect in charge +2, 15 bonds beyond the defect's own atoms have formed or broken, so the changes include a rearrangement of the stack."}, {"member": "a vacancy of O (built at O98), 4.2 Å into the amorphous Al₂O₃ from interface 2: O65, 1.9 Å from the defect's centre, with bonds to three Al", "note": "With the defect in charge +2, 15 bonds beyond the defect's own atoms have formed or broken, so the changes include a rearrangement of the stack."}, {"member": "a vacancy of O (built at O235), 3.1 Å into the amorphous Al₂O₃ from interface 2: O112, 2.4 Å from the defect's centre, with bonds to three Al", "note": "With the defect in charge +2, the defect has rebonded, and left the site at which it was built; O174 lies 1.6 Å from its own site in the clean stack; 4 bonds beyond the defect's own atoms have formed or broken, so the changes include a rearrangement of the stack. Going by the potential at this atom in our DFT code's HSE06, a cell of twice the area would add +0.10 eV to its line."}, {"member": "a vacancy of O (built at O235), 3.1 Å into the amorphous Al₂O₃ from interface 2: O174, 1.2 Å from the defect's centre, with bonds to three Al", "note": "With the defect in charge +2, the defect has rebonded, and left the site at which it was built; O174 lies 1.6 Å from its own site in the clean stack; 4 bonds beyond the defect's own atoms have formed or broken, so the changes include a rearrangement of the stack.", "HSE06": 1.24, "r²SCAN": 1.23, "PBEsol": 1.16}, {"member": "a vacancy of O (built at O235), 3.1 Å into the amorphous Al₂O₃ from interface 2: O98, 4.4 Å from the defect's centre, with bonds to four Al", "note": "With the defect in charge +2, the defect has rebonded, and left the site at which it was built; O174 lies 1.6 Å from its own site in the clean stack; 4 bonds beyond the defect's own atoms have formed or broken, so the changes include a rearrangement of the stack. Going by the potential at this atom in our DFT code's HSE06, a cell of twice the area would add +0.14 eV to its line.", "HSE06": 1.09, "r²SCAN": 1.08, "PBEsol": 1.04}, {"member": "a vacancy of O (built at O203), 2.0 Å into the amorphous Al₂O₃ from interface 2: O230, 2.0 Å from the defect's centre, with bonds to two Zr and one Al", "note": "With the defect in charge +2, 14 bonds beyond the defect's own atoms have formed or broken, so the changes include a rearrangement of the stack.", "PBEsol": 0.1}, {"member": "a vacancy of O (built at O203), 2.0 Å into the amorphous Al₂O₃ from interface 2: O235, 1.8 Å from the defect's centre, with bonds to three Al", "note": "With the defect in charge +2, 14 bonds beyond the defect's own atoms have formed or broken, so the changes include a rearrangement of the stack."}, {"member": "a vacancy of O (built at O177), 1.1 Å into the amorphous Al₂O₃ from interface 2: O109, 1.5 Å from the defect's centre, with bonds to two Zr and one Al", "HSE06": 1.32, "r²SCAN": 1.34}, {"member": "a vacancy of O (built at O202), 0.5 Å into the amorphous Al₂O₃ from interface 2: O214, 1.5 Å from the defect's centre, with bonds to one Al and one Zr", "note": "With the defect in charge +2, 7 bonds beyond the defect's own atoms have formed or broken, so the changes include a rearrangement of the stack.", "HSE06": 0.0, "r²SCAN": 0.07, "PBEsol": -0.01}, {"member": "a vacancy of O (built at O202), 0.5 Å into the amorphous Al₂O₃ from interface 2: O235, 4.0 Å from the defect's centre, with bonds to three Al", "note": "With the defect in charge +2, 7 bonds beyond the defect's own atoms have formed or broken, so the changes include a rearrangement of the stack.", "r²SCAN": 0.71}, {"member": "a vacancy of O (built at O230), 0.3 Å into the amorphous Al₂O₃ from interface 2: O68, 2.4 Å from the defect's centre, with bonds to three Al and one Zr", "note": "With the defect in charge +2, the defect has rebonded, and left the site at which it was built; O97 lies 1.8 Å from its own site in the clean stack; O42 has moved onto the site of O230; 7 bonds beyond the defect's own atoms have formed or broken, so the changes include a rearrangement of the stack."}, {"member": "a vacancy of O (built at O230), 0.3 Å into the amorphous Al₂O₃ from interface 2: O97, 3.2 Å from the defect's centre, with bonds to three Zr", "note": "With the defect in charge +2, the defect has rebonded, and left the site at which it was built; O97 lies 1.8 Å from its own site in the clean stack; O42 has moved onto the site of O230; 7 bonds beyond the defect's own atoms have formed or broken, so the changes include a rearrangement of the stack."}, {"member": "a vacancy of O (built at O214), 0.6 Å into the amorphous ZrO₂ from interface 2: O202, 2.2 Å from the defect's centre, with bonds to two Al and one Zr", "note": "With the defect in charge +2, 6 bonds beyond the defect's own atoms have formed or broken, so the changes include a rearrangement of the stack."}, {"member": "a vacancy of O (built at O214), 0.6 Å into the amorphous ZrO₂ from interface 2: O68, 4.4 Å from the defect's centre, with bonds to two Al and one Zr", "note": "With the defect in charge +2, 6 bonds beyond the defect's own atoms have formed or broken, so the changes include a rearrangement of the stack."}, {"member": "a vacancy of O (built at O198), 1.7 Å into the amorphous ZrO₂ from interface 2: O111, 5.2 Å from the defect's centre, with bonds to three Zr", "note": "With the defect in charge +2, 19 bonds beyond the defect's own atoms have formed or broken, so the changes include a rearrangement of the stack."}, {"member": "a vacancy of O (built at O198), 1.7 Å into the amorphous ZrO₂ from interface 2: O214, 1.7 Å from the defect's centre, with bonds to two Zr and one Al", "note": "With the defect in charge +2, 19 bonds beyond the defect's own atoms have formed or broken, so the changes include a rearrangement of the stack.", "HSE06": 0.3, "r²SCAN": 0.31, "PBEsol": 0.27}, {"member": "a vacancy of O (built at O222), 3.1 Å into the amorphous ZrO₂ from interface 2: O198, 2.8 Å from the defect's centre, with bonds to two Zr and one Al", "note": "With the defect in charge +2, 4 bonds beyond the defect's own atoms have formed or broken, so the changes include a rearrangement of the stack.", "HSE06": 0.82, "PBEsol": 0.71}, {"member": "a vacancy of O (built at O97), 4.1 Å into the amorphous ZrO₂ from interface 2: O42, 1.6 Å from the defect's centre, with bonds to three Zr", "note": "With the defect in charge +2, 10 bonds beyond the defect's own atoms have formed or broken, so the changes include a rearrangement of the stack."}, {"member": "a vacancy of O (built at O97), 4.1 Å into the amorphous ZrO₂ from interface 2: O53, 4.5 Å from the defect's centre, with bonds to three Zr", "note": "With the defect in charge +2, 10 bonds beyond the defect's own atoms have formed or broken, so the changes include a rearrangement of the stack.", "HSE06": 0.4, "r²SCAN": 0.4}, {"member": "a vacancy of O (built at O58), 5.7 Å into the amorphous ZrO₂ from interface 2: O222, 2.0 Å from the defect's centre, with bonds to three Zr", "note": "With the defect in charge +2, a neighbouring O has moved into the vacant site; 6 bonds beyond the defect's own atoms have formed or broken, so the changes include a rearrangement of the stack.", "HSE06": 1.25, "r²SCAN": 1.13, "PBEsol": 1.08}, {"member": "a vacancy of O (built at O58), 5.7 Å into the amorphous ZrO₂ from interface 2: O89, 2.6 Å from the defect's centre, with bonds to four Zr", "note": "With the defect in charge +2, a neighbouring O has moved into the vacant site; 6 bonds beyond the defect's own atoms have formed or broken, so the changes include a rearrangement of the stack.", "HSE06": -0.15, "r²SCAN": -0.14, "PBEsol": -0.17}, {"member": "a vacancy of O (built at O58), 5.7 Å into the amorphous ZrO₂ from interface 2: O99, 3.1 Å from the defect's centre, with bonds to four Zr", "note": "With the defect in charge +2, a neighbouring O has moved into the vacant site; 6 bonds beyond the defect's own atoms have formed or broken, so the changes include a rearrangement of the stack.", "HSE06": 0.78, "r²SCAN": 0.74, "PBEsol": 0.7}]}, {"quantity": "the change that the defect makes in an atom's Zr 3d binding energy, in eV, with the defect in charge 0", "methods_and_checks": ["XPS binding energies by ΔSCF in VASP 6.6.1, with plane waves to 420 eV and PAW potentials, in the screened hybrid HSE06, the meta-GGA r²SCAN and the GGA PBEsol, each self-consistent. A binding energy is the total energy with one core electron taken from one atom, less the ground state's, with the atoms held. The valence electrons relax about the hole. The hole is spherical and has no spin, and the other core electrons are frozen, so there are no multiplets, spin–orbit splittings, satellites or widths. The structures were relaxed beforehand in our DFT code's HSE06. The runs have the one k-point (¼, ¼, ¼). The electron leaves the cell, and the hole's periodic images are removed by this study's own solution of Komsa and Pasquarello's model, with the layers' calculated optical permittivities. That leaves a lone hole at its nearest interface, with the thick layer on each side going on for ever, and with any layer of under 8.5 Å between them as it is. No layer has free carriers. The defect has the lowest form that a search found near its site, from starts that were built by rule or proposed by learned potentials. It's named as it was built, and its bonds show what it became. Only a few of the added and near atoms have a hole. Most near ones were picked for a bond to an added atom or for the largest change of their potential in our DFT code, so they aren't typical. Each charge has the spin that a search for lower electronic states found in our DFT code, and keeps it with the hole. Of the charges that stayed at the defect, those given are up to three that HSE06 has lowest as the Fermi level crosses the gap of amorphous ZrO₂, with the one at its top, and the neutral one of a bare O vacancy. None under −4 was tried, and those over +4 only for some impurities and added protons. The defect's own images are removed by that model too, with static permittivities, and its cell is lined up with the clean stack at the far atoms. Each binding energy is calculated as a difference from the same line in a gas. A shift uses no measured value. The valence edge of amorphous ZrO₂ is its bulk's, at the layer's middle in the clean stack, in each functional's own bands, and a crystal's includes spin–orbit coupling. Its distance from this cell's last filled level is our DFT code's, with r²SCAN's for PBEsol. A measurement from the Fermi level is higher by that level's height over the edge. Against measurements, this study's HSE06 values (r²SCAN's at metals) were off on average by 0.32 eV (28.4%) in 55 shifts of atoms at interfaces or defects (with the right sign in 50 of the 51 of 0.3 eV or more), 0.33 eV (12.1%) in 16 shifts between layers (with the right sign in 16 of the 16 of 0.3 eV or more) and 0.42 eV (42% of a typical shift of 1 eV) in 38 lines counted from another element's or from a metal's Fermi level. Our marks are 25% with nine right signs in ten for each of the first two groups, and 0.5 eV for the third. By those, the first misses. Without GeO₂'s values, whose miss led us to change Ge's PAW file, the first group was 0.29 eV (26.6%) off, and the first misses. 49 more measured values have no calculated one. A measured peak's assignment to a bonding is itself often inferred, and some were measured on another shell, as Ga's and Ge's 3d. As a test of the frozen core, HSE06's shifts between gas molecules were set against all-electron ΔSCF in PySCF: Zr 3d was, in one shift, 0.09 eV (4%) too large. Each value is one atom's, in one small model, and atoms of one bonding differ by a few tenths of an eV in a glass. The core is frozen but for the hole."], "members": [{"member": "a vacancy of O (built at O203), 2.0 Å into the amorphous Al₂O₃ from interface 2: Zr32, 2.4 Å from the defect's centre, with bonds to five O"}, {"member": "a vacancy of O (built at O177), 1.1 Å into the amorphous Al₂O₃ from interface 2: Zr30, 2.0 Å from the defect's centre, with bonds to four O", "PBEsol": -0.63}, {"member": "a vacancy of O (built at O202), 0.5 Å into the amorphous Al₂O₃ from interface 2: Zr38, 1.8 Å from the defect's centre, with bonds to six O and one Al", "r²SCAN": -0.8, "PBEsol": -0.65}, {"member": "a vacancy of O (built at O230), 0.3 Å into the amorphous Al₂O₃ from interface 2: Zr32, 2.1 Å from the defect's centre, with bonds to five O", "r²SCAN": -0.83}, {"member": "a vacancy of O (built at O214), 0.6 Å into the amorphous ZrO₂ from interface 2: Zr38, 2.0 Å from the defect's centre, with bonds to six O", "HSE06": -1.05, "PBEsol": -0.76}, {"member": "a vacancy of O (built at O198), 1.7 Å into the amorphous ZrO₂ from interface 2: Zr10, 2.2 Å from the defect's centre, with bonds to six O", "r²SCAN": -0.61, "PBEsol": -0.54}, {"member": "a vacancy of O (built at O222), 3.1 Å into the amorphous ZrO₂ from interface 2: Zr35, 2.5 Å from the defect's centre, with bonds to five O", "note": "With the defect in charge 0, 4 bonds beyond the defect's own atoms have formed or broken, so the changes include a rearrangement of the stack.", "HSE06": -2.0}, {"member": "a vacancy of O (built at O97), 4.1 Å into the amorphous ZrO₂ from interface 2: Zr1, 2.4 Å from the defect's centre, with bonds to seven O", "note": "With the defect in charge 0, 6 bonds beyond the defect's own atoms have formed or broken, so the changes include a rearrangement of the stack."}, {"member": "a vacancy of O (built at O97), 4.1 Å into the amorphous ZrO₂ from interface 2: Zr32, 3.6 Å from the defect's centre, with bonds to five O", "note": "With the defect in charge 0, 6 bonds beyond the defect's own atoms have formed or broken, so the changes include a rearrangement of the stack.", "PBEsol": -0.4}, {"member": "a vacancy of O (built at O58), 5.7 Å into the amorphous ZrO₂ from interface 2: Zr28, 1.8 Å from the defect's centre, with bonds to five O", "note": "With the defect in charge 0, 6 bonds beyond the defect's own atoms have formed or broken, so the changes include a rearrangement of the stack.", "r²SCAN": -1.0}]}, {"quantity": "the change that the defect makes in an atom's Zr 3d binding energy, in eV, with the defect in charge +2", "methods_and_checks": ["XPS binding energies by ΔSCF in VASP 6.6.1, with plane waves to 420 eV and PAW potentials, in the screened hybrid HSE06, the meta-GGA r²SCAN and the GGA PBEsol, each self-consistent. A binding energy is the total energy with one core electron taken from one atom, less the ground state's, with the atoms held. The valence electrons relax about the hole. The hole is spherical and has no spin, and the other core electrons are frozen, so there are no multiplets, spin–orbit splittings, satellites or widths. The structures were relaxed beforehand in our DFT code's HSE06. The runs have the one k-point (¼, ¼, ¼). The electron leaves the cell, and the hole's periodic images are removed by this study's own solution of Komsa and Pasquarello's model, with the layers' calculated optical permittivities. That leaves a lone hole at its nearest interface, with the thick layer on each side going on for ever, and with any layer of under 8.5 Å between them as it is. No layer has free carriers. The defect has the lowest form that a search found near its site, from starts that were built by rule or proposed by learned potentials. It's named as it was built, and its bonds show what it became. Only a few of the added and near atoms have a hole. Most near ones were picked for a bond to an added atom or for the largest change of their potential in our DFT code, so they aren't typical. Each charge has the spin that a search for lower electronic states found in our DFT code, and keeps it with the hole. Of the charges that stayed at the defect, those given are up to three that HSE06 has lowest as the Fermi level crosses the gap of amorphous ZrO₂, with the one at its top, and the neutral one of a bare O vacancy. None under −4 was tried, and those over +4 only for some impurities and added protons. The defect's own images are removed by that model too, with static permittivities, and its cell is lined up with the clean stack at the far atoms. Each binding energy is calculated as a difference from the same line in a gas. A shift uses no measured value. The valence edge of amorphous ZrO₂ is its bulk's, at the layer's middle in the clean stack, in each functional's own bands, and a crystal's includes spin–orbit coupling. Its distance from this cell's last filled level is our DFT code's, with r²SCAN's for PBEsol. A measurement from the Fermi level is higher by that level's height over the edge. Against measurements, this study's HSE06 values (r²SCAN's at metals) were off on average by 0.32 eV (28.4%) in 55 shifts of atoms at interfaces or defects (with the right sign in 50 of the 51 of 0.3 eV or more), 0.33 eV (12.1%) in 16 shifts between layers (with the right sign in 16 of the 16 of 0.3 eV or more) and 0.42 eV (42% of a typical shift of 1 eV) in 38 lines counted from another element's or from a metal's Fermi level. Our marks are 25% with nine right signs in ten for each of the first two groups, and 0.5 eV for the third. By those, the first misses. Without GeO₂'s values, whose miss led us to change Ge's PAW file, the first group was 0.29 eV (26.6%) off, and the first misses. 49 more measured values have no calculated one. A measured peak's assignment to a bonding is itself often inferred, and some were measured on another shell, as Ga's and Ge's 3d. As a test of the frozen core, HSE06's shifts between gas molecules were set against all-electron ΔSCF in PySCF: Zr 3d was, in one shift, 0.09 eV (4%) too large. Each value is one atom's, in one small model, and atoms of one bonding differ by a few tenths of an eV in a glass. The core is frozen but for the hole."], "members": [{"member": "a vacancy of O (built at O203), 2.0 Å into the amorphous Al₂O₃ from interface 2: Zr32, 2.6 Å from the defect's centre, with bonds to six O", "note": "With the defect in charge +2, 14 bonds beyond the defect's own atoms have formed or broken, so the changes include a rearrangement of the stack."}, {"member": "a vacancy of O (built at O177), 1.1 Å into the amorphous Al₂O₃ from interface 2: Zr30, 2.4 Å from the defect's centre, with bonds to four O", "HSE06": 0.62, "PBEsol": 0.54}, {"member": "a vacancy of O (built at O202), 0.5 Å into the amorphous Al₂O₃ from interface 2: Zr38, 2.1 Å from the defect's centre, with bonds to six O", "note": "With the defect in charge +2, 7 bonds beyond the defect's own atoms have formed or broken, so the changes include a rearrangement of the stack."}, {"member": "a vacancy of O (built at O230), 0.3 Å into the amorphous Al₂O₃ from interface 2: Zr32, 2.2 Å from the defect's centre, with bonds to six O", "note": "With the defect in charge +2, the defect has rebonded, and left the site at which it was built; O97 lies 1.8 Å from its own site in the clean stack; O42 has moved onto the site of O230; 7 bonds beyond the defect's own atoms have formed or broken, so the changes include a rearrangement of the stack."}, {"member": "a vacancy of O (built at O214), 0.6 Å into the amorphous ZrO₂ from interface 2: Zr38, 2.1 Å from the defect's centre, with bonds to seven O", "note": "With the defect in charge +2, 6 bonds beyond the defect's own atoms have formed or broken, so the changes include a rearrangement of the stack.", "PBEsol": 0.74}, {"member": "a vacancy of O (built at O198), 1.7 Å into the amorphous ZrO₂ from interface 2: Zr10, 3.0 Å from the defect's centre, with bonds to seven O", "note": "With the defect in charge +2, 19 bonds beyond the defect's own atoms have formed or broken, so the changes include a rearrangement of the stack.", "PBEsol": 0.34}, {"member": "a vacancy of O (built at O222), 3.1 Å into the amorphous ZrO₂ from interface 2: Zr28, 2.5 Å from the defect's centre, with bonds to six O", "note": "With the defect in charge +2, 4 bonds beyond the defect's own atoms have formed or broken, so the changes include a rearrangement of the stack.", "r²SCAN": 0.27, "PBEsol": 0.25}, {"member": "a vacancy of O (built at O222), 3.1 Å into the amorphous ZrO₂ from interface 2: Zr35, 2.3 Å from the defect's centre, with bonds to five O", "note": "With the defect in charge +2, 4 bonds beyond the defect's own atoms have formed or broken, so the changes include a rearrangement of the stack.", "r²SCAN": 0.71}, {"member": "a vacancy of O (built at O97), 4.1 Å into the amorphous ZrO₂ from interface 2: Zr1, 2.2 Å from the defect's centre, with bonds to seven O", "note": "With the defect in charge +2, 10 bonds beyond the defect's own atoms have formed or broken, so the changes include a rearrangement of the stack.", "HSE06": 0.6}, {"member": "a vacancy of O (built at O97), 4.1 Å into the amorphous ZrO₂ from interface 2: Zr32, 3.6 Å from the defect's centre, with bonds to five O", "note": "With the defect in charge +2, 10 bonds beyond the defect's own atoms have formed or broken, so the changes include a rearrangement of the stack.", "HSE06": 0.74, "r²SCAN": 0.71, "PBEsol": 0.67}, {"member": "a vacancy of O (built at O58), 5.7 Å into the amorphous ZrO₂ from interface 2: Zr28, 2.4 Å from the defect's centre, with bonds to six O", "note": "With the defect in charge +2, a neighbouring O has moved into the vacant site; 6 bonds beyond the defect's own atoms have formed or broken, so the changes include a rearrangement of the stack.", "HSE06": 0.51}]}, {"quantity": "the change that the defect makes in an atom's Al 2p binding energy, in eV, with the defect in charge +1", "methods_and_checks": ["XPS binding energies by ΔSCF in VASP 6.6.1, with plane waves to 420 eV and PAW potentials, in the screened hybrid HSE06, the meta-GGA r²SCAN and the GGA PBEsol, each self-consistent. A binding energy is the total energy with one core electron taken from one atom, less the ground state's, with the atoms held. The valence electrons relax about the hole. The hole is spherical and has no spin, and the other core electrons are frozen, so there are no multiplets, spin–orbit splittings, satellites or widths. The structures were relaxed beforehand in our DFT code's HSE06. The runs have the one k-point (¼, ¼, ¼). The electron leaves the cell, and the hole's periodic images are removed by this study's own solution of Komsa and Pasquarello's model, with the layers' calculated optical permittivities. That leaves a lone hole at its nearest interface, with the thick layer on each side going on for ever, and with any layer of under 8.5 Å between them as it is. No layer has free carriers. The defect has the lowest form that a search found near its site, from starts that were built by rule or proposed by learned potentials. It's named as it was built, and its bonds show what it became. Only a few of the added and near atoms have a hole. Most near ones were picked for a bond to an added atom or for the largest change of their potential in our DFT code, so they aren't typical. Each charge has the spin that a search for lower electronic states found in our DFT code, and keeps it with the hole. Of the charges that stayed at the defect, those given are up to three that HSE06 has lowest as the Fermi level crosses the gap of amorphous ZrO₂, with the one at its top, and the neutral one of a bare O vacancy. None under −4 was tried, and those over +4 only for some impurities and added protons. The defect's own images are removed by that model too, with static permittivities, and its cell is lined up with the clean stack at the far atoms. Each binding energy is calculated as a difference from the same line in a gas, and put on an absolute scale by the measured Al 2p at 79.33 eV in Al(C₅H₇O₂)₃ (as given in Schaaf, Lawrence Berkeley Laboratory preprint LBL-4176, 1975, on an old scale that is probably about 0.2 eV low). A shift uses no measured value. The valence edge of amorphous ZrO₂ is its bulk's, at the layer's middle in the clean stack, in each functional's own bands, and a crystal's includes spin–orbit coupling. Its distance from this cell's last filled level is our DFT code's, with r²SCAN's for PBEsol. A measurement from the Fermi level is higher by that level's height over the edge. Against measurements, this study's HSE06 values (r²SCAN's at metals) were off on average by 0.32 eV (28.4%) in 55 shifts of atoms at interfaces or defects (with the right sign in 50 of the 51 of 0.3 eV or more), 0.33 eV (12.1%) in 16 shifts between layers (with the right sign in 16 of the 16 of 0.3 eV or more) and 0.42 eV (42% of a typical shift of 1 eV) in 38 lines counted from another element's or from a metal's Fermi level. Our marks are 25% with nine right signs in ten for each of the first two groups, and 0.5 eV for the third. By those, the first misses. Without GeO₂'s values, whose miss led us to change Ge's PAW file, the first group was 0.29 eV (26.6%) off, and the first misses. 49 more measured values have no calculated one. A measured peak's assignment to a bonding is itself often inferred, and some were measured on another shell, as Ga's and Ge's 3d. As a test of the frozen core, HSE06's shifts between gas molecules were set against all-electron ΔSCF in PySCF: Al 2p was, on average over 2 shifts, 0.15 eV (12%) off. Each value is one atom's, in one small model, and atoms of one bonding differ by a few tenths of an eV in a glass. The core is frozen but for the hole."], "members": [{"member": "a vacancy of O (built at O202), 0.5 Å into the amorphous Al₂O₃ from interface 2: Al170, 1.8 Å from the defect's centre, with bonds to four O and one Zr", "note": "In HSE06, r²SCAN and PBEsol the hole on Al170 in charge +1 moves the unpaired electrons among the defect's atoms, which is counted in its screening, though sudden photoemission need not do that.", "r²SCAN": -0.4, "PBEsol": -0.34}, {"member": "a vacancy of O (built at O198), 1.7 Å into the amorphous ZrO₂ from interface 2: Al144, 1.6 Å from the defect's centre, with bonds to five O", "note": "With the defect in charge +1, the carrier's largest share is on Zr38, to which the missing atom wasn't bonded; 19 bonds beyond the defect's own atoms have formed or broken, so the changes include a rearrangement of the stack.", "HSE06": -0.1}]}, {"quantity": "the change that the defect makes in an atom's O 1s binding energy, in eV, with the defect in charge +1", "methods_and_checks": ["XPS binding energies by ΔSCF in VASP 6.6.1, with plane waves to 420 eV and PAW potentials, in the screened hybrid HSE06, the meta-GGA r²SCAN and the GGA PBEsol, each self-consistent. A binding energy is the total energy with one core electron taken from one atom, less the ground state's, with the atoms held. The valence electrons relax about the hole. The hole is spherical and has no spin, and the other core electrons are frozen, so there are no multiplets, spin–orbit splittings, satellites or widths. The structures were relaxed beforehand in our DFT code's HSE06. The runs have the one k-point (¼, ¼, ¼). The electron leaves the cell, and the hole's periodic images are removed by this study's own solution of Komsa and Pasquarello's model, with the layers' calculated optical permittivities. That leaves a lone hole at its nearest interface, with the thick layer on each side going on for ever, and with any layer of under 8.5 Å between them as it is. No layer has free carriers. The defect has the lowest form that a search found near its site, from starts that were built by rule or proposed by learned potentials. It's named as it was built, and its bonds show what it became. Only a few of the added and near atoms have a hole. Most near ones were picked for a bond to an added atom or for the largest change of their potential in our DFT code, so they aren't typical. Each charge has the spin that a search for lower electronic states found in our DFT code, and keeps it with the hole. Of the charges that stayed at the defect, those given are up to three that HSE06 has lowest as the Fermi level crosses the gap of amorphous ZrO₂, with the one at its top, and the neutral one of a bare O vacancy. None under −4 was tried, and those over +4 only for some impurities and added protons. The defect's own images are removed by that model too, with static permittivities, and its cell is lined up with the clean stack at the far atoms. Each binding energy is calculated as a difference from the same line in a gas, and put on an absolute scale by the measured O 1s at 539.9 eV in H₂O (as given in Huang, J. Chem. Theory Comput., 20, 7990, 2024). A shift uses no measured value. The valence edge of amorphous ZrO₂ is its bulk's, at the layer's middle in the clean stack, in each functional's own bands, and a crystal's includes spin–orbit coupling. Its distance from this cell's last filled level is our DFT code's, with r²SCAN's for PBEsol. A measurement from the Fermi level is higher by that level's height over the edge. Against measurements, this study's HSE06 values (r²SCAN's at metals) were off on average by 0.32 eV (28.4%) in 55 shifts of atoms at interfaces or defects (with the right sign in 50 of the 51 of 0.3 eV or more), 0.33 eV (12.1%) in 16 shifts between layers (with the right sign in 16 of the 16 of 0.3 eV or more) and 0.42 eV (42% of a typical shift of 1 eV) in 38 lines counted from another element's or from a metal's Fermi level. Our marks are 25% with nine right signs in ten for each of the first two groups, and 0.5 eV for the third. By those, the first misses. Without GeO₂'s values, whose miss led us to change Ge's PAW file, the first group was 0.29 eV (26.6%) off, and the first misses. 49 more measured values have no calculated one. A measured peak's assignment to a bonding is itself often inferred, and some were measured on another shell, as Ga's and Ge's 3d. Of the shifts in the first two groups, O's 12 were 0.50 eV (32.1%) off. As a test of the frozen core, HSE06's shifts between gas molecules were set against all-electron ΔSCF in PySCF: O 1s was, on average over 15 shifts, 0.02 eV (1%) off. Each value is one atom's, in one small model, and atoms of one bonding differ by a few tenths of an eV in a glass. The core is frozen but for the hole."], "members": [{"member": "a vacancy of O (built at O202), 0.5 Å into the amorphous Al₂O₃ from interface 2: O214, 2.1 Å from the defect's centre, with bonds to two Zr and one Al", "HSE06": 0.31, "r²SCAN": 0.34}, {"member": "a vacancy of O (built at O202), 0.5 Å into the amorphous Al₂O₃ from interface 2: O235, 4.3 Å from the defect's centre, with bonds to three Al", "HSE06": 0.04, "r²SCAN": 0.04, "PBEsol": 0.04}, {"member": "a vacancy of O (built at O198), 1.7 Å into the amorphous ZrO₂ from interface 2: O111, 5.2 Å from the defect's centre, with bonds to three Zr", "note": "With the defect in charge +1, the carrier's largest share is on Zr38, to which the missing atom wasn't bonded; 19 bonds beyond the defect's own atoms have formed or broken, so the changes include a rearrangement of the stack.", "HSE06": 0.63, "r²SCAN": 0.57, "PBEsol": 0.54}, {"member": "a vacancy of O (built at O198), 1.7 Å into the amorphous ZrO₂ from interface 2: O214, 1.7 Å from the defect's centre, with bonds to two Zr and one Al", "note": "With the defect in charge +1, the carrier's largest share is on Zr38, to which the missing atom wasn't bonded; 19 bonds beyond the defect's own atoms have formed or broken, so the changes include a rearrangement of the stack.", "PBEsol": -0.2}, {"member": "a vacancy of O (built at O222), 3.1 Å into the amorphous ZrO₂ from interface 2: O198, 2.9 Å from the defect's centre, with bonds to two Zr and one Al", "note": "With the defect in charge +1, 5 bonds beyond the defect's own atoms have formed or broken, so the changes include a rearrangement of the stack.", "HSE06": 0.53, "r²SCAN": 0.52, "PBEsol": 0.52}, {"member": "a vacancy of O (built at O58), 5.7 Å into the amorphous ZrO₂ from interface 2: O222, 2.5 Å from the defect's centre, with bonds to two Zr", "HSE06": 0.31, "PBEsol": 0.27}, {"member": "a vacancy of O (built at O58), 5.7 Å into the amorphous ZrO₂ from interface 2: O89, 2.4 Å from the defect's centre, with bonds to four Zr"}, {"member": "a vacancy of O (built at O58), 5.7 Å into the amorphous ZrO₂ from interface 2: O99, 3.2 Å from the defect's centre, with bonds to three Zr", "HSE06": 0.1, "r²SCAN": 0.09, "PBEsol": 0.09}]}, {"quantity": "the change that the defect makes in an atom's Zr 3d binding energy, in eV, with the defect in charge +1", "methods_and_checks": ["XPS binding energies by ΔSCF in VASP 6.6.1, with plane waves to 420 eV and PAW potentials, in the screened hybrid HSE06, the meta-GGA r²SCAN and the GGA PBEsol, each self-consistent. A binding energy is the total energy with one core electron taken from one atom, less the ground state's, with the atoms held. The valence electrons relax about the hole. The hole is spherical and has no spin, and the other core electrons are frozen, so there are no multiplets, spin–orbit splittings, satellites or widths. The structures were relaxed beforehand in our DFT code's HSE06. The runs have the one k-point (¼, ¼, ¼). The electron leaves the cell, and the hole's periodic images are removed by this study's own solution of Komsa and Pasquarello's model, with the layers' calculated optical permittivities. That leaves a lone hole at its nearest interface, with the thick layer on each side going on for ever, and with any layer of under 8.5 Å between them as it is. No layer has free carriers. The defect has the lowest form that a search found near its site, from starts that were built by rule or proposed by learned potentials. It's named as it was built, and its bonds show what it became. Only a few of the added and near atoms have a hole. Most near ones were picked for a bond to an added atom or for the largest change of their potential in our DFT code, so they aren't typical. Each charge has the spin that a search for lower electronic states found in our DFT code, and keeps it with the hole. Of the charges that stayed at the defect, those given are up to three that HSE06 has lowest as the Fermi level crosses the gap of amorphous ZrO₂, with the one at its top, and the neutral one of a bare O vacancy. None under −4 was tried, and those over +4 only for some impurities and added protons. The defect's own images are removed by that model too, with static permittivities, and its cell is lined up with the clean stack at the far atoms. Each binding energy is calculated as a difference from the same line in a gas. A shift uses no measured value. The valence edge of amorphous ZrO₂ is its bulk's, at the layer's middle in the clean stack, in each functional's own bands, and a crystal's includes spin–orbit coupling. Its distance from this cell's last filled level is our DFT code's, with r²SCAN's for PBEsol. A measurement from the Fermi level is higher by that level's height over the edge. Against measurements, this study's HSE06 values (r²SCAN's at metals) were off on average by 0.32 eV (28.4%) in 55 shifts of atoms at interfaces or defects (with the right sign in 50 of the 51 of 0.3 eV or more), 0.33 eV (12.1%) in 16 shifts between layers (with the right sign in 16 of the 16 of 0.3 eV or more) and 0.42 eV (42% of a typical shift of 1 eV) in 38 lines counted from another element's or from a metal's Fermi level. Our marks are 25% with nine right signs in ten for each of the first two groups, and 0.5 eV for the third. By those, the first misses. Without GeO₂'s values, whose miss led us to change Ge's PAW file, the first group was 0.29 eV (26.6%) off, and the first misses. 49 more measured values have no calculated one. A measured peak's assignment to a bonding is itself often inferred, and some were measured on another shell, as Ga's and Ge's 3d. As a test of the frozen core, HSE06's shifts between gas molecules were set against all-electron ΔSCF in PySCF: Zr 3d was, in one shift, 0.09 eV (4%) too large. Each value is one atom's, in one small model, and atoms of one bonding differ by a few tenths of an eV in a glass. The core is frozen but for the hole."], "members": [{"member": "a vacancy of O (built at O202), 0.5 Å into the amorphous Al₂O₃ from interface 2: Zr38, 2.0 Å from the defect's centre, with bonds to six O and one Al", "HSE06": -0.34, "PBEsol": -0.15}, {"member": "a vacancy of O (built at O222), 3.1 Å into the amorphous ZrO₂ from interface 2: Zr35, 2.4 Å from the defect's centre, with bonds to five O", "note": "With the defect in charge +1, 5 bonds beyond the defect's own atoms have formed or broken, so the changes include a rearrangement of the stack.", "r²SCAN": -0.78}, {"member": "a vacancy of O (built at O58), 5.7 Å into the amorphous ZrO₂ from interface 2: Zr28, 2.1 Å from the defect's centre, with bonds to six O", "note": "In HSE06, r²SCAN and PBEsol the hole on Zr28 in charge +1 moves the unpaired electrons among the defect's atoms, which is counted in its screening, though sudden photoemission need not do that.", "r²SCAN": -0.36}]}]}